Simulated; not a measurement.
{"material": "A free film of α (corundum, R-3c) Ga2O3 with (11-20) faces, 4 layers of cations thick, at its crystal's own lattice, bare", "series": ["A free film of α (corundum, R-3c) Ga2O3 with (11-20) faces, at its crystal's own lattice, bare. What changes is the thickness.", "A free film of a compound in the phase α (corundum, R-3c) with (11-20) faces, 4 layers of cations thick, at its crystal's own lattice, bare. What changes is the compound."], "method": "Plane-wave PAW DFT in VASP 6.6.1, with static nuclei and a 600 eV cutoff, on a neutral periodic film of Ga16O24 with 14 Å of vacuum and a dipole correction. It was cut from the crystal's r²SCAN+rVV10 structure (indexed on a cell of 4.991, 4.991 and 13.437 Å at 90.0°, 90.0° and 120.0°), with a face of 5.326 × 7.299 Å at 84.9°. Energies are on a 2×2 k-mesh that is shifted off Γ. Levels are on a 4×2 one with Γ, which can miss a band's edge, and so are HSE06's energies, as differences from r²SCAN+rVV10's. One-shot HSE06 is HSE06's energy and levels on r²SCAN+rVV10's orbitals, without self-consistency. There is no vibrational energy, substrate or electrode. The learned potential PET-MAD, with an electrostatic term of ours, relaxed 303 arrangements of a face on 1 cut between the layers of cations, with the inside held, and then 40 whole films. It also relaxed 4 starts made from the forms that like films take at another thickness or strain, in a smaller cell or in a like compound. With steps from PET-MAD, r²SCAN+rVV10 relaxed 4 structures, and this is the lowest that keeps the phase. The others ended +0.24, +0.24 and +0.43 eV from it. One that only DFT keeps may have little or no barrier against leaving its phase. No larger cell was searched, and no other phase unless this film or a like one fell into it. Every atom was free, with no symmetry. The other functionals' values are single points on that structure and on its crystal's. By our own marks, a film keeps its phase if at most a twentieth of its middle layers' bonds break, as few are new, and as vectors they lie within 0.35 Å of the crystal's on average. A bond that moves by over 1.2 Å counts as broken.", "known_errors": ["r²SCAN+rVV10's bare surface energies, as means over Wulff shapes, against 17 measured on oxides, nearly all by calorimetry on powders: 28% off on average (our mark is 25%), and 7 are too large in size; the changes between them are 79% off (mark 50%), and 37 of 49 go the right way. This missed our marks. The measurements disagree too: monoclinic ZrO2 has 3.45 J/m² by its heat of solution (Radha et al., 2009), and 1.93 by that of adsorbing water (Drazin and Castro, 2015).", "r²SCAN+rVV10's shifts of the outer atoms, against 18 from diffraction on TiO2, Al2O3, MgO and ZnO: 64% off on average (our mark is 40%), and 12 are too large in size; 16 of 18 have the right sign. This missed our marks.", "The crystals' ionisation energies in HSE06, one-shot or self-consistent, against 9 from photoemission on oxides and GaN: 7% off on average (our mark is 10%), and 3 are too large in size; the changes between them are 71% off (mark 50%), and 24 of 27 go the right way. This missed our marks.", "A search with twice the effort, from another seed, found a lower form, by over 0.02 J/m², in 0 of 40 bare films that keep their phase. The largest gain was 0.00 J/m², or 0% of their mean surface energy.", "The records give the forms so found, but a film with no such start may have missed as much.", "In PBEsol, Quantum ESPRESSO's energies for each area differ from VASP's by 1.1% on average, in 82 of our bare films.", "On average over the 11 of our bare Ga2O3 films that had both, one-shot HSE06 differs from self-consistent HSE06 by 0.3% in the energy for each area, +0.09 eV (+1.2%) in the ionisation energy and +0.02 eV (+0.5%) in the gap."], "thickness_at_the_crystal's_density_nm": 1.0, "r²SCAN+rVV10_phase": "Of the 72 bonds that its middle has as cut, it has broken 8, and it has made 2 new. As vectors they lie 0.39 Å from the crystal's. The coordination there is 5.3. That fails our marks, as its faces' rearrangement reaches its middle. But we count it as keeping its phase, since each half lies within 0.2 Å of a face of our film of 5 layers, which passes them, and their surface energies agree within 0.05 J/m² in r²SCAN+rVV10.", "energies": {"about": "The film's energy over that of its crystal, for the area of its two faces, so it's their mean.", "surface_energy_J_per_m2": {"r²SCAN+rVV10": 1.875, "r²SCAN": 1.598, "PBEsol": 1.43, "LDA": 1.735, "one-shot HSE06": 1.392, "spread_as_percent_of_the_main_value": 26}, "the_compound's_usual_phase": "β (C2/m)", "the_film's_energy_over_that_phase's_crystal_meV_per_cation": {"r²SCAN+rVV10": 565.0, "r²SCAN": 511.2, "PBEsol": 456.6, "LDA": 517.9, "one-shot HSE06": 493.0}, "its_own_crystal's_part_of_that_meV_per_cation": {"r²SCAN+rVV10": -1.3, "r²SCAN": 28.6, "PBEsol": 24.7, "LDA": -6.1, "one-shot HSE06": 72.4}}, "r²SCAN+rVV10_stress": {"about": "The film's stress beyond its crystal's, as the mean of its two faces. It's positive where a face would shrink, and x is along the cell's first axis.", "surface_stress_N_per_m": {"xx": 1.41, "yy": 3.76, "xy": -1.35}}, "levels_eV": {"the_top's_vacuum_over_the_bottom's": {"r²SCAN+rVV10": 0.0, "r²SCAN": 0.0, "PBEsol": 0.0, "LDA": 0.0}, "about_the_edges": "Against the vacuum beside each face. The film's own edges are its last filled and first empty levels, wherever in the film they lie. The crystal's edges are those of the bulk, placed by the mean potential at the middle layers' cations, so they leave out surface states and confinement.", "the_film's_own_edges": {"r²SCAN+rVV10": {"top": {"ionisation_energy": 7.45, "electron_affinity": 4.99}, "bottom": {"ionisation_energy": 7.45, "electron_affinity": 4.99}, "gap": 2.45}, "one-shot HSE06": {"top": {"ionisation_energy": 8.29, "electron_affinity": 4.71}, "bottom": {"ionisation_energy": 8.28, "electron_affinity": 4.71}, "gap": 3.58}}, "the_crystal's_edges": {"r²SCAN+rVV10": {"top": {"ionisation_energy": 8.35, "electron_affinity": 4.87}, "bottom": {"ionisation_energy": 8.35, "electron_affinity": 4.87}, "gap": 3.48}, "one-shot HSE06": {"top": {"ionisation_energy": 9.13, "electron_affinity": 4.56}, "bottom": {"ionisation_energy": 9.12, "electron_affinity": 4.56}, "gap": 4.56}}}, "r²SCAN+rVV10_structure": {"about": "Coordinations are Hoppe's effective ones, with their weighted bond lengths. An anion's charge is Bader's, with its hydrogens'. A face's anions are those down to 1.2 Å under its outer layer of cations.", "space_group_within_0.05_A": "Pc", "its_cut_leaves_two_like_faces": true, "the_crystal": {"coordination": 5.7, "bond_A": 1.984, "bader_charge_e": 1.98, "anions": ["6 O on 4 cations at 2.00 Å, -1.32 e"]}, "layers_of_cations_from_the_top": {"coordination": [4.3, 5.3, 5.3, 4.3], "bond_A": [1.93, 1.967, 1.966, 1.93], "bader_charge_e": [1.91, 1.96, 1.96, 1.91]}, "spacings_between_them_A": [2.583, 2.508, 2.583], "their_changes_from_the_crystal's_percent": [3.5, 0.5, 3.5], "each_face's_anions_and_any_foreign_ones_inside": {"top": ["1 O on 2 cations at 1.81 Å, -1.23 e", "3 O on 3 cations at 1.96 Å, -1.26 e", "2 O on 4 cations at 2.05 Å, -1.30 e"], "bottom": ["1 O on 2 cations at 1.81 Å, -1.23 e", "3 O on 3 cations at 1.96 Å, -1.26 e", "2 O on 4 cations at 2.05 Å, -1.30 e"]}, "cell_A": [[5.326, 0.0, 0.0], [0.649, 7.27, 0.0], [0.0, 0.0, 23.3]], "fractional_positions": {"O": "0.9700 0.8709 0.7002; 0.3201 0.4793 0.6997; 0.4874 0.1040 0.6960; 0.7383 0.6114 0.6442; 0.9209 0.2334 0.6380; 0.3265 0.8748 0.6257; 0.4757 0.2684 0.5905; 0.8249 0.9087 0.5844; 0.1415 0.5971 0.5820; 0.8385 0.4035 0.5264; 0.1326 0.1050 0.5227; 0.5046 0.7477 0.5136; 0.0046 0.7477 0.4864; 0.6326 0.1050 0.4773; 0.3385 0.4035 0.4736; 0.6414 0.5971 0.4180; 0.3248 0.9087 0.4156; 0.9757 0.2684 0.4095; 0.8264 0.8748 0.3743; 0.4208 0.2334 0.3620; 0.2381 0.6114 0.3558; 0.9873 0.1040 0.3040; 0.8199 0.4792 0.3003; 0.4698 0.8709 0.2998", "Ga": "0.1582 0.0654 0.6722; 0.1122 0.6471 0.6636; 0.5825 0.3472 0.6636; 0.6583 0.8891 0.6593; 0.7762 0.6460 0.5611; 0.7708 0.1517 0.5561; 0.2038 0.8520 0.5497; 0.2028 0.3614 0.5484; 0.7028 0.3614 0.4516; 0.7038 0.8520 0.4503; 0.2708 0.1517 0.4439; 0.2762 0.6460 0.4389; 0.1582 0.8891 0.3407; 0.0823 0.3472 0.3364; 0.6120 0.6471 0.3364; 0.6581 0.0654 0.3278"}}, "run_times": ["a crystal's r²SCAN+rVV10 relaxation in VASP, with steps from PET-MAD, 2 runs (10 atoms): 616 to 629 s each on 16 vCPUs (AMD EPYC).", "a search of the faces with the learned potential PET-MAD, 2 runs (40 atoms): 297 to 461 s each on 16 vCPUs (AMD EPYC).", "a film's r²SCAN+rVV10 relaxation in VASP, with steps from PET-MAD, 4 runs (40 atoms): 756 to 2,215 s each on 16 vCPUs (AMD EPYC, Intel Xeon).", "relaxations with the learned potential PET-MAD, 2 runs (40 atoms): 33 to 36 s each on 8 vCPUs (AMD EPYC, Intel Xeon).", "a film's single points in VASP, in r²SCAN+rVV10, r²SCAN, PBEsol and the LDA, with Bader's charges by critic2 (40 atoms): 806 s on 16 vCPUs (Intel Xeon).", "a film's one-shot HSE06 single point in VASP, after one in r²SCAN+rVV10 (40 atoms): 935 s on 16 vCPUs (AMD EPYC).", "a crystal's single points in VASP, in r²SCAN+rVV10, r²SCAN, PBEsol and the LDA, with Bader's charges by critic2 (10 atoms): 400 s on 8 vCPUs (AMD EPYC).", "a crystal's one-shot HSE06 single point in VASP, after one in r²SCAN+rVV10, 3 runs (10 atoms): 357 to 539 s each on 16 vCPUs (AMD EPYC, Intel Xeon).", "a crystal's single points in VASP, in r²SCAN+rVV10, r²SCAN, PBEsol and the LDA, with Bader's charges by critic2, 2 runs (10 atoms): 281 to 400 s each on 16 vCPUs (AMD EPYC, Intel Xeon)."]}